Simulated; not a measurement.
{"formula": "Li7Nb8O24", "space_group": "P1", "property": "surface energy and band edges", "of": {"face": "(1 0 1)", "terminations": ["Li3O, with LiO4 at 0.14 Å beneath it as cut", "O, with 2 O at 0.79 Å beneath it as cut"]}, "method": {"name": "r²SCAN on a slab", "program": "dft"}, "notes": ["The cut breaks 9.7 Nb–O (1.85 to 2.20 Å) and 7.3 Li–O (2.00 to 2.33 Å) bonds per nm², for the two new faces together.", "The slab's two sides differ, so its energy and stress are their means, and any pair of numbers is in the order of the terminations.", "The slab is bare and stoichiometric. A learned potential (PET-OMat) chose its cut.", "The remaining notes are on the crystal's structure and ground state.", "Where the moments lie on non-metals, the gap in r²SCAN can be far narrower than a hybrid functional's.", "r²SCAN can choose the wrong magnetic order, or give one to a crystal that really has none."], "caution": "Some of these results are doubtful; see the notes after them.", "values": {"mean_surface_energy_J_per_m2": null, "ionisation_energy_eV": null, "electron_affinity_eV": null}, "structure": {"cell": {"a": 7.524, "b": 9.14, "c": 13.611, "alpha": 90.1, "beta": 75.2, "gamma": 70.89}, "sites": [["Li", "1a", 0, 0, 0], ["Li", "1a", -0.0001, 0.5015, 0.4993], ["Li", "1a", 0.1276, 0.1263, 0.6286], ["Li", "1a", 0.1251, 0.6292, 0.1229], ["Li", "1a", 0.2466, 0.2593, 0.2531], ["Li", "1a", 0.2623, 0.7518, 0.7479], ["Li", "1a", 0.3673, 0.8811, 0.377], ["Li", "1a", 0.3796, 0.3793, 0.8738], ["Li", "1a", 0.4938, 0.0098, -0.0038], ["Li", "1a", 0.4925, 0.5184, 0.502], ["Li", "1a", 0.6269, 0.6227, 0.124], ["Li", "1a", 0.6116, 0.1341, 0.6318], ["Li", "1a", 0.8818, 0.3743, 0.876], ["Li", "1a", 0.8867, 0.878, 0.3785], ["Nb", "1a", 0.0046, 0.8464, 0.5741], ["Nb", "1a", 0.0076, 0.3505, 0.0737], ["Nb", "1a", 0.1353, 0.9804, 0.1966], ["Nb", "1a", 0.1344, 0.4837, 0.6989], ["Nb", "1a", 0.259, 0.1044, 0.821], ["Nb", "1a", 0.2602, 0.6051, 0.3203], ["Nb", "1a", 0.3752, 0.7324, 0.9485], ["Nb", "1a", 0.3729, 0.2353, 0.4558], ["Nb", "1a", 0.5065, 0.3577, 0.0699], ["Nb", "1a", 0.5077, 0.8552, 0.5717], ["Nb", "1a", 0.6429, 0.483, 0.696], ["Nb", "1a", 0.6274, 1.0112, 0.2071], ["Nb", "1a", 0.7582, 0.11, 0.8199], ["Nb", "1a", 0.7558, 0.6201, 0.3174], ["Nb", "1a", 0.8678, 0.2491, 0.4304], ["Nb", "1a", 0.8848, 0.7272, 0.9382], ["O", "1a", 0.0105, 0.6486, 0.6039], ["O", "1a", 0.0363, 0.6748, 0.803], ["O", "1a", 0.0537, 0.205, 0.964], ["O", "1a", 0.0765, 0.2206, 0.1721], ["O", "1a", 0.0816, 0.7471, 0.9988], ["O", "1a", 0.1122, 0.2757, 0.4042], ["O", "1a", 0.1294, 0.7828, 0.2337], ["O", "1a", 0.1414, 0.8034, 0.4328], ["O", "1a", 0.1777, 0.3294, 0.5881], ["O", "1a", 0.1963, 0.3448, 0.7964], ["O", "1a", 0.21, 0.8648, 0.6231], ["O", "1a", 0.2409, 0.3986, 0.0294], ["O", "1a", 0.2554, 0.908, 0.8588], ["O", "1a", 0.2667, 0.9303, 0.0576], ["O", "1a", 0.3027, 0.4547, 0.2145], ["O", "1a", 0.3154, 0.4721, 0.4226], ["O", "1a", 0.341, 0.9889, 0.2471], ["O", "1a", 0.3703, 0.5186, 0.6524], ["O", "1a", 0.3719, 0.0359, 0.4841], ["O", "1a", 0.3926, 0.0515, 0.6811], ["O", "1a", 0.4313, 0.5867, 0.839], ["O", "1a", 0.4313, 0.5964, 0.0491], ["O", "1a", 0.4641, 0.1166, 0.8719], ["O", "1a", 0.4914, 0.6517, 0.278], ["O", "1a", 0.5069, 0.1804, 0.3102], ["O", "1a", 0.5089, 0.1541, 0.1071], ["O", "1a", 0.5478, 0.7137, 0.4604], ["O", "1a", 0.5578, 0.7164, 0.6678], ["O", "1a", 0.5904, 0.2369, 0.4998], ["O", "1a", 0.6092, 0.7824, 0.9245], ["O", "1a", 0.622, 0.29, 0.7359], ["O", "1a", 0.6432, 0.3025, 0.931], ["O", "1a", 0.6873, 0.8239, 0.0937], ["O", "1a", 0.694, 0.8507, 0.2954], ["O", "1a", 0.7117, 0.3768, 0.1145], ["O", "1a", 0.7428, 0.8983, 0.5288], ["O", "1a", 0.7448, 0.4207, 0.3631], ["O", "1a", 0.7743, 0.4232, 0.5575], ["O", "1a", 0.8056, 0.9805, 0.7012], ["O", "1a", 0.8178, 0.9716, 0.9174], ["O", "1a", 0.8447, 0.4831, 0.7504], ["O", "1a", 0.8727, 0.0206, 0.1511], ["O", "1a", 0.8875, 0.5331, 0.9783], ["O", "1a", 0.8936, 0.5542, 0.1806], ["O", "1a", 0.9303, 0.0772, 0.3394], ["O", "1a", 0.9586, 0.098, 0.5412], ["O", "1a", 0.961, 0.6185, 0.3721], ["O", "1a", 0.9943, 0.1523, 0.7807]], "relaxed_in": "r²SCAN", "starting_structure": "a calculated one from the Materials Project", "slab": {"atoms": 234, "thickness_A": 20.6, "surface_cell": {"a": 9.14, "b": 13.77, "gamma": 100.4}}}, "ground_state": {"method": "r²SCAN", "program": "dft", "energy_above_hull_meV_per_atom": 41, "magnetic_order": "ferromagnetic", "kind_of_order_is_decided_in_this_method": false}, "notes_on_the_results": {"notes": ["As cut, the slab has an electric field inside, from a polar cut or from charge that passes between its sides, and it wasn't relaxed. Another termination of this face needn't have one. Such a field tilts a slab's levels, and makes its energy depend on its thickness. So its figures are unreliable, and none is given as a value.", "The remaining notes are on the crystal's structure and ground state.", "The magnetic order is undecided, since the lowest states are too close to rank with confidence."], "on_the_method": {"known_error": "None applies, since it gives no value."}}, "run_times": {"this_property": ["The learned potential PET-OMat, first guess at the structure, which DFT may not use (78 atoms): 40 s on 4 vCPUs (AMD EPYC).", "The learned potential PET-OMat, screening and relaxations of candidate slabs, 9 runs: from 9 s (at most 96 atoms) to 25 min (at most 200 atoms, 12 faces) on 16 vCPUs, summing to 59 min.", "r²SCAN single point, 23 runs (spin-polarised): from 41 s (78 atoms, 6 k-points, cell with vacuum) to 15 min (234 atoms, 6 k-points, cell with vacuum) on 16 vCPUs, summing to 2.3 h.", "r²SCAN single point, 16 runs (spin-polarised): from 6.0 min (78 atoms, 256 k-points) to 71 min (234 atoms, 32 k-points, cell with vacuum) on 32 vCPUs, summing to 8.0 h.", "r²SCAN relaxation in a fixed cell, 7 runs (spin-polarised, cell with vacuum): from 2.3 min (78 atoms, 6 k-points, 11 steps) to 45 min (234 atoms, 6 k-points, 34 steps) on 16 vCPUs, summing to 97 min.", "r²SCAN relaxation in a fixed cell (234 atoms, 15 k-points, spin-polarised, cell with vacuum, 26 steps): 81 min on 32 vCPUs (Intel Xeon).", "r²SCAN single point with band energies, 2 runs (spin-polarised): 41 s (78 atoms, 12 k-points, bands at 1 k-point) and 9.4 min (156 atoms, 16 k-points, bands at 17 k-points, cell with vacuum) on 16 vCPUs (AMD EPYC).", "r²SCAN single point with band energies (156 atoms, 48 k-points, bands at 17 k-points, spin-polarised, cell with vacuum): 22 min on 32 vCPUs (Intel Xeon).", "HSE06 single point with band energies (78 atoms, 6 k-points, bands at 1 k-point, spin-polarised): 1.8 min on 32 vCPUs (AMD EPYC).", "HSE06 single point, 2 runs (78 atoms, spin-polarised, cell with vacuum): 6.8 min (9 k-points) and 13 min (6 k-points) on 16 vCPUs.", "HSE06 single point (156 atoms, 6 k-points, spin-polarised, cell with vacuum): 38 min on 32 vCPUs (Intel Xeon).", "Together these used 420 vCPU-hours.", "These runs were for 9 cuts of its faces together."]}}